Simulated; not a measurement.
{"formula": "Mg5Ta3N8", "space_group": "R-3m", "property": "Bader charges", "method": {"name": "r²SCAN, with Bader's analysis of the density", "program": "our DFT code", "known_error": "In our tests on over 100 crystals, our DFT code's and VASP's mean charges of an element differed by 0.01 e in the median, and by about 0.3 e at most, in perchlorates, where our DFT code's match a calculation with all the electrons."}, "notes": ["A Bader charge is not an oxidation state: in a salt it's usually smaller, and in an alloy it also counts how the atoms share the space.", "Our own script averages the atoms' charges, and gives any maximum of the density on a bond between two like atoms of a non-metal or metalloid to those atoms.", "Electrons between the atoms, as in an electride, count as an atom's unless the density has a maximum there.", "The values leave out spin–orbit coupling."], "values": {"mean_charges_e": {"Mg": 1.72, "Ta": 2.48, "N": -2.01}, "mean_basin_volumes_Å3": {"Mg": 4.6, "Ta": 9.8, "N": 14.1}}, "structure": {"cell": {"a": 6.152, "c": 15.166}, "sites": [["Mg", "3a", 0, 0, 0], ["Mg", "3b", 0, 0, 0.5], ["Mg", "9d", 0.5, 0, 0.5], ["Ta", "9e", 0.5, 0, 0], ["N", "6c", 0, 0, 0.2537], ["N", "18h", 0.1614, 0.8386, 0.5884]], "relaxed_in": "r²SCAN", "starting_structure": "a calculated one from the Alexandria database"}, "ground_state": {"method": "r²SCAN", "program": "our DFT code", "energy_above_hull_meV_per_atom": 36, "magnetic_order": "none"}, "run_times": {"this_property": ["Our DFT code, r²SCAN single point with Bader charges (16 atoms, 8×8×8 k-mesh): 44 s on 4 vCPUs (Intel Xeon)."]}}